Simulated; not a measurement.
{"formula": "Cd2TeS", "space_group": "I-42d", "property": "second-order optical susceptibility", "method": {"name": "r²SCAN perturbation theory to third order, for the electrons at low frequency with the ions held, on the structure from r²SCAN+rVV10", "program": "The DFT code, with our own scripts for the figures over directions", "known_error": "In our tests on CdTe, ZnGeP₂, GaAs and ZnO, whose gaps in r²SCAN are under 1.5 eV, the largest entries were 1.2, 1.2, 1.35 and 3.2 times those measured with infrared light (ZnO's by Zu et al., arXiv:2304.14532), and a smaller entry was far rougher."}, "notes": ["The response has local fields but no excitons, and keeps r²SCAN's own gap, which is about 1.2 eV on its k-mesh, though a mesh can miss the band edges.", "d is half of χ⁽²⁾, in Voigt's notation with x, y and z along a, b and c. Symmetry, and Kleinman's at low frequency, gives the entries that aren't listed, and all change sign in the inverted crystal.", "A powder's d is Kurtz and Perry's root mean square over orientations, which ignores phase matching. The largest d is a size, without its sign.", "A direction in square brackets is a lattice vector's.", "The values leave out spin–orbit coupling.", "The remaining notes are on the crystal's structure and ground state.", "Without spin–orbit coupling, a narrow gap in r²SCAN+rVV10 of a compound of Sb, Te, Hg or Tl can be too wide as well as too narrow.", "With spin–orbit coupling a gap in r²SCAN+rVV10 is usually too narrow, so it needn't be nearer the real one than the gap without."], "caution": "The crystal's structure or ground state is in some doubt; see the notes after the results.", "structure": {"cell": {"a": 6.185, "c": 12.311}, "sites": [["Cd", "8d", 0.2867, 0.25, 0.125], ["Te", "4a", 0, 0, 0], ["S", "4b", 0, 0, 0.5]], "relaxed_in": "r²SCAN+rVV10", "starting_structure": "a calculated one from the Alexandria database"}, "values": {"powder_d_pm_per_V": 29.3, "largest_d_with_pump_and_harmonic_polarised_alike_pm_per_V": 40.0, "light_polarised_for_that_d": "along [221]", "d_pm_per_V": {"d14": -34.6}, "refractive_indices_for_light_polarised": {"across c": 2.564, "along c": 2.583}, "miller_ratio_pm_per_V": 0.166}, "ground_state": {"method": "r²SCAN+rVV10", "program": "dft", "energy_above_hull_meV_per_atom": 19, "magnetic_order": "none"}, "notes_on_the_results": {"notes": ["Miller's ratio is the powder's d over the cube of the mean linear susceptibility. The run bounds its own numerical error at 0.05 pm/V in an entry of d.", "The remaining notes are on the crystal's structure and ground state.", "Learned potentials relaxed some other structures of this formula and put them higher, and DFT didn't calculate them, so one may still be lower."]}, "run_times": {"this_property": ["r²SCAN DFPT Raman tensors and χ⁽²⁾ with their ground state (8 atoms, 4×4×4 k-mesh, 9×9×9 k-mesh for the density and further k-points of its own for the field's response): 5.5 min on 16 vCPUs (AMD EPYC)."]}}